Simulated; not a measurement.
{"formula": "HfSe2", "space_group": "P-3m1", "property": "point defect", "of": {"defect": "O on Se's site"}, "method": {"name": "DD-RSH-CAM supercell at one k-point, with the atoms relaxed from where r²SCAN+rVV10 left them after a search in PBEsol, and corrected for its size, with r²SCAN+rVV10's changes of energy in a larger supercell of 108 atoms", "program": "VASP 6.6.1, with our DFT code for the band gap and the permittivities, and pydefect 0.10.1 for the correction", "known_error": "This sort of defect wasn't checked systematically, but donors' levels deeper than 0.1 eV were 0.4 eV from measured ones on average, and anion vacancies' 0.2 eV; those tests had no larger supercell and no relaxation in the hybrid."}, "notes": ["Charges from +2 to −2 were calculated, in a supercell of 54 atoms whose images lie 11.3 Å apart. There, at one mean-value k-point, away from Γ, VASP relaxed 17 defect structures with PBEsol, and then, with r²SCAN+rVV10, the best at each charge that the defect held. A relaxation stops, often at its first step in the second functional, once it is predicted to gain under 4 meV more in the first or 8 meV in the second, and that gain is counted. One that runs out of steps may have up to 50 meV left. The size correction (after Kumagai and Oba) uses a static permittivity of 6 to 44 by axis.", "An electron that might trap itself beside it wasn't sought. Only the nearest neighbours are listed, so longer bonds may be left out.", "The remaining notes are on the crystal's structure and ground state.", "With spin–orbit coupling a gap in r²SCAN+rVV10 is usually too narrow, so it needn't be nearer the real one than the gap without."], "caution": "The crystal's structure or ground state is in some doubt; see the notes after the results.", "structure": {"cell": {"a": 3.752, "c": 6.207}, "sites": [["Hf", "1a", 0, 0, 0], ["Se", "2d", "1/3", "2/3", 0.2511]], "relaxed_in": "r²SCAN+rVV10", "starting_structure": "a calculated one from the Materials Project"}, "values": {"host_band_gap_eV": 1.26, "stable_charges": [0], "transition_levels": []}, "ground_state": {"method": "r²SCAN+rVV10", "program": "our DFT code", "energy_above_hull_meV_per_atom": 0, "magnetic_order": "none"}, "notes_on_the_results": {"notes": ["VASP then relaxed the perfect cell and two of the defect's structures in DD-RSH-CAM, on the same lattice but without dispersion forces. The perfect cell's atoms moved by up to 0.02 Å, which gained 0.07 eV, and the defect's structures were given the same moves beforehand. The valence-band top is the perfect cell's highest level, moved by r²SCAN's step from its k-point to the true top. The gap of 1.26 eV is DD-RSH-CAM's by our DFT code on r²SCAN's structure, plus the 0.03 eV by which relaxing widened it at the cell's k-point. These values leave out spin–orbit coupling, which narrows the ground state's gap by 0.18 eV. DD-RSH-CAM's share of exact exchange falls from 100% at short range to 10% at long range, which is the inverse of the crystal's electronic permittivity, and is half way between at 0.4 Å. Where a band edge is made of d levels whose shell isn't full, DD-RSH-CAM's gap can be far too wide: by 1 to 3 eV in the monoxides from MnO to NiO (Liu et al., 2020, J. Phys.: Condens. Matter 32, 015502). In our tests it is 0.7 eV too wide in TiO₂, whose shell is empty, and in LiCoO₂, whose cobalt has no moment, it is 6.5 eV where HSE06 gives 4.2.", "With r²SCAN+rVV10, VASP also relaxed the states that are stable or nearly so in a larger supercell, of 108 atoms whose images lie 14.4 Å apart, and corrected them likewise. That changed their energies by 0.00 eV at 0. DD-RSH-CAM wasn't run in that cell, and its energies at those charges are given the same changes.", "The defect is neutral at every Fermi level, with no level found in the gap. No positive state was found to be stable in the gap. No negative state was found to be stable in the gap.", "Counting from the valence-band top, the study from r²SCAN+rVV10's energies, in HSE06's gap of 1.2 eV, has no level in the gap.", "At a charge of 0, it has 3 Hf at 2.09 Å, where Se had 3 Hf at 2.66 Å, and lies 0.9 Å off the site.", "The defect's own relaxation in DD-RSH-CAM gained 0.12 eV at +2 and 0.01 eV at 0.", "The remaining notes are on the crystal's structure and ground state.", "At its size, the gap in r²SCAN+rVV10 is typically 20 to 40% too narrow, by our tests, and can be under half the real one."]}, "run_times": {"this_property": ["Our DFT code, r²SCAN DFPT permittivity and Born charges with their ground state (3 atoms, 243 k-points, 1,125-point k-mesh for the density and further k-points of its own for the field's response): 68 s on 4 vCPUs (Intel Xeon 6975P-C).", "Our DFT code, RPA@r²SCAN dielectric matrix at one q-point with its ground state (3 atoms, 9 k-points, 679 empty bands, 150 eV screening cutoff): 8 s on 4 vCPUs (AMD EPYC).", "Our DFT code, DD-RSH-CAM single point (3 atoms, 243 k-points): 19 s on 16 vCPUs (AMD EPYC).", "Our DFT code, DD-RSH-CAM's screened stand-in single point with band energies (3 atoms, 243 k-points, bands at 4 k-points): 39 s on 16 vCPUs (AMD EPYC).", "Our DFT code, r²SCAN single point, 2 runs (3 atoms): 5 s (144 k-points) and 8 s (600 k-points) on 4 vCPUs (AMD EPYC).", "Our DFT code, r²SCAN single point with band energies, 4 runs (3 atoms): from 5 s (320 k-points, bands at 15 k-points) to 7 s (320 k-points, bands at 207 k-points) on 4 vCPUs (AMD EPYC), summing to 23 s.", "Our DFT code, HSE06 single point with band energies (3 atoms, 243 k-points, bands at 4 k-points): 40 s on 16 vCPUs (AMD EPYC).", "Our DFT code, r²SCAN DFPT Γ-point phonons, permittivity and Born charges with their ground state (3 atoms, 243 k-points, 1,125-point k-mesh for the density and further k-points of its own for the field's response): 58 s on 4 vCPUs (AMD EPYC).", "pydefect, finite-size charge corrections, 17 runs: 2 to 3 s each on 4 vCPUs, summing to 37 s.", "Its runs, timed or not, include those on the perfect crystal, and the semilocal search for the defect's structures."]}}